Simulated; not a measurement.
{"step": "Ni(CH2CHCH2)(Cp)* + H* → Ni(Cp)* + CH3CHCH2*", "covered_by": "H*, 10 in the cell, or 10.7 a nm²", "abbreviations": {"Cp": "cyclopentadienyl, C5H5"}, "face": "NiAl(110)", "about": "Part of a network of reactions for the thermal atomic layer deposition of NiAl on itself. The slab was cut from the crystal at rev-vdW-DF2's lattice (a = 2.881 Å), and is 6.2 Å thick, with its lowest 50% of atoms held and Al and Ni outermost. In rev-vdW-DF2 it had the lowest surface energy of 8 endings of 5 low-index faces that aren't polar, each in its smallest cell, at chemical potentials midway between those of the film's equilibria with its two neighbouring solids. In rev-vdW-DF2's tests of this slab with Cl, CO and an adatom, a finer k-mesh than the energies' moved an energy of adsorption by up to 0.02 eV (1.2%), a wider cell (where the site was the same) by 0.01 eV (1.1%), and more held layers by 0.04 eV (2.9%), where the percentages are of those energies' mean size.", "method": "Plane-wave PAW DFT in our DFT code. rev-vdW-DF2 made the structures and vibrations, from starts that learned potentials proposed, and r²SCAN+rVV10, optB88-vdW and RPBE are single points on those structures. optB88-vdW is close kin to rev-vdW-DF2, so their agreement shows little. RPBE has no dispersion, so it binds large fragments too weakly, to the slab and to each other. A star marks what is adsorbed. Energies are electronic, with no zero-point energy unless they say so. PET-MAD ran with D3 dispersion. The slab is Al32Ni32, with its lowest 32 atoms held, in a cell of 0.94 nm² by 27.5 Å, with a dipole correction. Its k-mesh is 2×2 shifted for structures and 3×3 for energies, which are extrapolated from a Gaussian smearing of 0.2 eV. Each energy had a search for lower electronic states. rev-vdW-DF2's also tested for a magnet, and the other methods have spin only where it found one. In a bond or a structure the slab's atoms are marked (s) and the layer's (l), and z is from the slab's highest atom under the layer alone. Atoms count as bonded within 1.22 times the sum of their covalent radii plus 0.1 Å, and hollows of different stacking aren't told apart. Wavenumbers are with the slab held still, so by the reduced mass the stretch of a bond to one of its atoms is too low, by up to about half where that atom is much the lighter. The layer is held still too, so the stretch of a heavy atom's bond to one of its light atoms can be several times too low. The layer's copies are spectators, and whatever the equation names is added to them. Every structure has that same count, which stay whole on the slab but are arranged anew, and its energy is taken against the layer alone, as its own search arranged it, which needn't be the lowest way. What is added can squeeze the spectators into the rest of a small cell, which can cost more than on a wide face at this coverage. Only a metal atom that is added, bare or in a complex, may bond to spectators, and not if one of its ligands is their like. Any other bond to one counts as another species, and so as another step. Whether such a layer would form, or last at a process's temperature, isn't tested here. Each reactant and product is at its lowest found, in a cell of its own with the whole layer. But Ni(CH2CHCH2)(Cp)* was sought by landing the free molecule, so a lower form may lie behind a barrier. A path may pass through such a form, and the values still count from the given one.", "the_layer_alone_in_rev-vdW-DF2": {"copies_by_their_bonds": {"H to 1 Al and 2 Ni": 6, "H to 1 Al and 1 Ni": 4}}, "search": "The learned potential PET-MAD began 64 scans, and refined the lowest. DFT tried 2 of its lowest paths, and a lower one may exist. Moves between sites, of the spectators too, are taken to be faster than the step.", "known_errors": ["Against 15 barriers of small molecules on Ru, Rh, Ir and NiAl, derived from measurements (three are those of functionals that match molecular beams, one of them RPBE), the mean absolute error was 0.41 eV (46% of the mean size) in rev-vdW-DF2, 0.50 (55%) in r²SCAN+rVV10, 0.35 (39%) in optB88-vdW and 0.16 (18%) in RPBE. On average rev-vdW-DF2 put the 7 from the gas 0.56 eV (77%) too low, the 5 splittings on the surface 0.29 eV (31%) too low and the 3 recombinations 0.28 eV (22%) too high. In rev-vdW-DF2, 29 differences between them of over 0.2 eV (0.87 on average) were 58% off, and 86% had the right sign. So rev-vdW-DF2 missed our pass mark (0.2 eV and 25%, with differences under 50% off and 85% right in sign). RPBE met it. Trends between faces are barely tested. No measured case had a halogen, a precursor or a large ligand, or was on Mo or a silicide.", "In all 26 whole reactions that were checked against tabulated enthalpies (of metal halides, carbonyls and RuO₄), all four methods put the way from the gaseous precursor to the film too far uphill, by a mean 1.6 to 1.9 eV a molecule (47% to 57% of the mean size). Their spread doesn't show this error, and how it's shared among the steps is unknown.", "That check is of clean faces. Among spectators only two values were checked, water's binding among O on Ru and CO's barrier to burning among O on Rh (with 0.44 of a layer, against the measured 0.5), and the mean absolute error was 0.18 eV (20% of the mean size) in rev-vdW-DF2, 0.33 (37%) in r²SCAN+rVV10, 0.18 (21%) in optB88-vdW and 0.27 (30%) in RPBE. These are too few for a pass.", "A lower arrangement may exist. A fragment that is no step's reactant has seldom had such a start.", "Of 161 random states and tops on covered faces, a search twice as long from another seed found one lower by over 0.1 eV for 29 (18%), by 1.12 eV at most, and only a higher one for 25. It found one for 1 of the 2 that had none.", "In 14 random cases with no spin in the narrower cells, VASP's r²SCAN+rVV10 gave the saddles' heights over their two ends within 0.008 eV of this program's on average (1.0% of their mean size), and 0.04 eV at worst."], "outcome": "On the lowest proposed path DFT couldn't converge this step's saddle, so the barrier is only an estimate, which may be too high or too low. The top is no stationary point: DFT relaxed it with its reacting coordinates held where PET-MAD's path was highest, and with springs on any other bond within the adsorbate that was about to part. ", "in_rev-vdW-DF2": {"apart": {"Ni(CH2CHCH2)(Cp)*": "no bond to the slab", "H*": "H to 2 Al and 1 Ni"}, "at_the_top": {"bonds_to_the_slab_Å": {"H20–Ni(s)": [1.63], "H20–Al(s)": [1.82]}, "own_bonds_Å": {"Ni1–C2": 2.05, "Ni1–C5": 1.94, "C2–C5": 1.42, "Ni1–C7": 1.99, "C5–C7": 1.42, "Ni1–C10": 2.07, "Ni1–C12": 2.09, "C10–C12": 1.45, "Ni1–C14": 2.16, "C12–C14": 1.42, "Ni1–C16": 2.09, "C14–C16": 1.43, "Ni1–C18": 2.1, "C10–C18": 1.42, "C16–C18": 1.44}, "bader_charge_e": -0.48, "bader_charges_e": {"Ni1": 0.56, "C2": -0.14, "C5": -0.07, "C7": -0.13, "C10": -0.11, "C12": -0.11, "C14": -0.09, "C16": -0.12, "C18": -0.11}, "work_function_eV": {"the_layer_alone": 4.58, "with_it": 4.08}, "wavenumbers_cm-1": "13 27 36 43 54 67 117 136 168 264 296 335 367 377 453 528 535 569 581 659 713 750 770 814 819 821 865 867 870 874 886 892 929 977 991 1004 1039 1039 1107 1183 1186 1242 1327 1334 1367 1393 1424 1430 1455 1471 3013 3035 3044 3099 3120 3128 3138 3139 3141 3155", "to_the_nearest_spectators_Å": ["H3–H(l) 2.35", "H20–H(l) 2.47", "H9–H(l) 2.58"], "structure_Å": "Ni1 0.00 0.00 4.18; C2 1.73 0.81 3.43; H3 1.53 0.93 2.38; H4 2.16 1.69 3.93; C5 1.89 -0.45 4.06; H6 2.43 -0.54 5.01; C7 1.10 -1.54 3.58; H8 1.08 -2.47 4.16; H9 0.90 -1.66 2.52; C10 -2.02 -0.42 4.10; H11 -2.46 -1.17 3.44; C12 -1.53 -0.66 5.44; H13 -1.54 -1.62 5.95; C14 -1.06 0.57 5.97; H15 -0.62 0.72 6.96; C16 -1.18 1.55 4.94; H17 -0.87 2.59 5.01; C18 -1.83 0.95 3.80; H19 -2.11 1.46 2.88; H20 0.88 0.06 1.16; Al(s) 2.27 0.18 -0.02; Ni(s) -0.21 -0.06 -0.04; H(l) 0.66 2.73 1.13; H(l) -1.36 -0.94 0.84; H(l) 0.51 -3.76 1.07"}}, "notes": ["The clean face's top is no saddle."], "run_times": ["a search for a fragment's layers with the learned potential PET-MAD (86 atoms): 990 s on 16 vCPUs (AMD EPYC).", "anneals by molecular dynamics, and relaxations with a learned potential, and not DFT (74 atoms): 138 s on one shared H100.", "relaxations with a learned potential, and not DFT (74 atoms): 2 s on one shared H100.", "rev-vdW-DF2 relaxation of a slab in our DFT code, 5 runs (74 atoms): 25 to 45 s each on 16 vCPUs (AMD EPYC, Intel Xeon).", "rev-vdW-DF2 single point on a slab in our DFT code, with a search for lower electronic states, 4 runs (74 to 94 atoms): 30 to 305 s each on 16 vCPUs (AMD EPYC, Intel Xeon).", "a search for a fragment's poses with the learned potential PET-MAD (83 atoms): 592 s on 16 vCPUs (AMD EPYC).", "a search for a step's saddles with the learned potential PET-MAD, 2 runs (84 to 94 atoms): 3,774 to 4,809 s each on 16 vCPUs (AMD EPYC).", "a search for a fragment's poses among spectators with the learned potential PET-MAD (93 atoms): 478 s on 16 vCPUs (Intel Xeon).", "rev-vdW-DF2 search for a saddle and its ends in our DFT code, with the learned potential PET-MAD choosing the steps (94 atoms): 4,048 s on 16 vCPUs (Intel Xeon).", "r²SCAN+rVV10 single point on a slab in our DFT code, with a search for lower electronic states, 2 runs (74 to 94 atoms): 128 to 134 s each on 16 vCPUs (AMD EPYC, Intel Xeon).", "optB88-vdW single point on a slab in our DFT code, with a search for lower electronic states, 2 runs (74 to 94 atoms): 30 to 57 s each on 16 vCPUs (AMD EPYC, Intel Xeon).", "RPBE single point on a slab in our DFT code, with a search for lower electronic states, 2 runs (74 to 94 atoms): 28 s each on 16 vCPUs (AMD EPYC).", "rev-vdW-DF2 force constants of an adsorbate by finite differences in our DFT code, 4 runs (94 atoms): 346 to 586 s each on 16 vCPUs (AMD EPYC, Intel Xeon)."]}